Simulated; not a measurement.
{"formula": "MnAgAuAl", "space_group": "F-43m", "property": "optical response and colour of a metal", "method": {"name": "r²SCAN", "program": "dft", "known_error": "In our tests on 21 metals, its reflectance near 633 nm missed the measured one by 4 percentage points in the median, but by 19 to 28 in copper, TiN and AuAl₂, and in an earlier test by 38 in VN."}, "notes": ["The spectrum is that of independent particles, without local fields or spin–orbit coupling. The free electrons' damping isn't calculated, but taken as 0.1 eV. The transitions between bands are smeared by 0.1 eV, and their lifetimes, which would smooth peaks and dips, are left out.", "A reflectance is a flat surface's at normal incidence, and the colour is that of its mirror reflection in daylight. They and ε are means over polarisations. The film is free-standing and has that mean ε, and the sunlight is AM1.5G. The sphere is far smaller than the wavelength, and a value for a range is a mean over photon energy. The dip is the lowest clear local minimum from 390 to 750 nm, and its place is only rough.", "r²SCAN puts the filled d bands of Ag and Au too high, so any transitions from them begin too low, in a true metal by some tenths of an eV. These are the figures of the magnetic order that is given, and can change much with that order. The plasma energy and colour can be far off if the moments are false.", "The lowest plasmon is taken as the first energy at which ε₁ rises through zero with an ε₂ under 2, or under 5 if that zero is sharp. The strongest peak of energy loss can lie far higher. Over 8 eV ε₁ often grazes zero, so the plasmon can be many eV wide, and another zero could have counted. Its energy hasn't been tested against measurement.", "The remaining notes are on the crystal's structure and ground state.", "r²SCAN can give a metal moments that are too large, or that the real one lacks, and can choose the wrong order."], "values": {"unscreened_plasma_energy_of_free_electrons_eV": 7.04, "lowest_plasmon_eV": 12.2, "interband_onset_eV": null, "reflectance_percent": {"450 nm": 45, "550 nm": 34, "633 nm": 65, "650 nm": 69}, "permittivity_at_633_nm": {"ε1": -7.2, "ε2": 6.8}, "dip_in_reflectance": {"wavelength_nm": 550, "reflectance_percent": 34}, "interband_ε2": {"0.5 eV": 26, "0.75 eV": 13, "1 eV": 11, "1.25 eV": 16, "1.5 eV": 20, "2 eV": 5.8, "3 eV": 13, "5 eV": 6.4}, "plasmonic_quality_−ε1/ε2_at_633_nm": 1.1, "colour_CIELAB": {"L*": 71, "a*": 20, "b*": -2, "C*": 20}, "sunlight_absorbed_by_an_opaque_piece_percent": 34, "daylight_through_a_10_nm_film_percent": 48, "absorption_of_a_small_sphere_in_water_um2_per_um3": {"400 to 700 nm": 22, "700 to 1350 nm": 4.7}, "mean_interband_ε2_from_800_to_2500_nm": 16}, "structure": {"cell": {"a": 6.36}, "sites": [["Mn", "4a", 0, 0, 0], ["Ag", "4c", 0.25, 0.25, 0.25], ["Au", "4d", 0.75, 0.75, 0.75], ["Al", "4b", 0.5, 0.5, 0.5]], "relaxed_in": "r²SCAN", "starting_structure": "a calculated one from the Alexandria database"}, "ground_state": {"method": "r²SCAN", "program": "dft", "energy_above_hull_meV_per_atom": 71, "magnetic_order": "ferromagnetic"}, "notes_on_the_results": {"notes": ["The mean ε₁ first rises through zero at 2.20 eV, but with an ε₂ of 6.6 that is too damped to count as a plasmon. The lowest zero that is sharp, or has little loss, is the plasmon at 12.20 eV.", "Up to 8 eV, the mean ε₂ of the transitions between bands has local peaks of 23 at 1.4 eV and 15 at 2.8 eV. It is already over 1 at 0.3 eV, the lowest energy that is looked at, so no onset is given. A clear window, in which it stays under 1 just above the plasmon, is looked for only where the plasmon lies under 5 eV.", "Between 0.5 and 5 eV, a small sphere of it in water absorbs with its most prominent peak at 2.10 eV, where its cross-section for each volume is 37 μm² per μm³ and ε is −3.1 + 6.0i. By 5 eV that cross-section has risen further, to 78. The sphere's plasmon needs ε₁ near −3.5 and a small ε₂."]}, "run_times": {"this_property": ["r²SCAN single point with independent-particle optics (4 atoms, 16×16×16 k-mesh, 56 bands, k·p interpolation between the k-points, spin-polarised): 89 s on 4 vCPUs (Intel Xeon)."]}}